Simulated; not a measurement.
{"title": "H* → H(g), at a surface N adatom on H-covered GaN(0001)-2×2 with N adatoms", "sort": "desorption of a radical", "process": "epitaxy on GaN from the vapour, or its doping, pretreatment or contamination", "equation": "H* → H(g)", "surface": "H-covered GaN(0001)-2×2 with N adatoms: the face that ends in Ga, with one adatom over a hollow and one rest atom in each 2×2 unit. Each dangling bond bears H. The site is an adatom and the nearest rest atom (N and Ga), which each bear H. The step takes place at the first of those two atoms. In the equation, * marks a group on the surface.", "series": [{"series": "desorption of a radical, as the reaction changes (crystal: GaN; face: (0001)-2×2 with N adatoms; cover of the other sites: H; other atom's group: H)", "what_changes": "the reaction", "here": "H* → H(g), at a surface N adatom"}, {"series": "desorption of a radical, as the face changes (reaction: H* → H(g); crystal: GaN; cover of the other sites: H; other atom's group: H)", "what_changes": "the face", "here": "(0001)-2×2 with N adatoms, at a surface N adatom"}, {"series": "desorption of a radical, as the crystal changes (reaction: H* → H(g); face: (0001)-2×2 with N adatoms; cover of the other sites: H; other atom's group: H; at a surface N adatom)", "what_changes": "the crystal", "here": "GaN"}], "method": {"slab": "The slab has 8 atomic layers, and was built at the bulk's r²SCAN+rVV10 lattice constants. Its lowest two layers are held, as is the underside's ending of H on three dangling bonds in four and BF₃ on the fourth. The top's reconstruction and cover were chosen, and weren't tested against others. For this record DFT relaxed all but the 45 held atoms of the slab's 126 (Ga₄₈B₃N₅₁H₁₅F₉), in a periodic cell of 11.01 by 11.01 Å at 120° (1.05 nm²) that is 25 Å high.", "dft": "Plane-wave PAW DFT in our DFT code, with a cutoff of 570 eV (around which the plane waves fade out), a 2×2 mesh of k-points shifted from Γ by 0.5 and 0.5 of a step, Gaussian smearing of 0.02 eV and a dipole correction. Each gas is one molecule in a box, at the same cutoff. Structures were converged on r²SCAN+rVV10's own forces, to 0.03 eV/Å unless a doubt says otherwise, by our optimiser, in which a learned potential only chooses the next point. Each energy is then a single point with a search for lower electronic states, magnetic ones included. The values in HSE06-D3(BJ), rev-vdW-DF2, RPBE and ωB97M-V are such single points on r²SCAN+rVV10's structures, and not those methods' own minima or saddles. RPBE has no dispersion term, so can put a state that dispersion binds, as it does a large adsorbed molecule, far too high.", "search": "Where a state's sites or forms were searched, that was done with the potential PET-MAD (PET-MAD-S 1.6, learned from r²SCAN without spin), with D3(BJ) added. DFT relaxed the lowest few, and its lowest is given, passing over any that were seen to have split or swapped atoms. A lower form may exist."}, "known_errors": ["Too few measurements were found to check this sort of step. Against the measured barrier to methyl's desorption from GaAs(001), whose face and coverage needn't be ours, r²SCAN+rVV10 was 0.37 eV too low (19% of its size). On the same structures the error was 0.26 eV (13%) in HSE06-D3(BJ), 0.36 eV (18%) in rev-vdW-DF2, 0.74 eV (38%) in RPBE.", "On our structures, mostly of non-metals, VASP's single points repeated 133 of r²SCAN+rVV10's barriers to 0.008 eV on average (1% of their mean size), and 159 reaction energies to 0.012 eV (1%). A finer k-mesh moved such values by under 0.01 eV on average (under 1%), and by 0.17 eV at most.", "Energies are electronic ones, extrapolated to no smearing, with no zero-point, thermal or entropy terms and no spin–orbit coupling. They hold for this slab and coverage, and the slab's size wasn't varied for this case."], "values": [{"quantity": "desorption energy", "definition": "The energy that it takes to break the N–H bond and carry the radical to the gas, with the surface relaxed before and after. No path between the two was calculated.", "eV": {"r²SCAN+rVV10": 4.85, "HSE06-D3(BJ)": 4.96, "rev-vdW-DF2": 4.93, "RPBE": 4.66, "ωB97M-V": 5.14}, "agreement": "The slab's 4 methods with dispersion agree on the sign, and span 0.29 eV, or 6% of r²SCAN+rVV10's value. RPBE, without dispersion, has the same sign as r²SCAN+rVV10."}], "states": {"about": "All of these are r²SCAN+rVV10's, unless a key names another method. An atom's number is its place in the cell, and a bonded neighbour is any atom within about 1.3 times the sum of the covalent radii, which at a saddle can be a mere contact. Atoms' moments are Hirshfeld's. A slab's gap and edges are those of the whole thin slab at its k-points, surface states and underside included, so they aren't the material's own. Those points omit Γ, so they can overstate even the slab's gap, and serve only to compare states. The dipole is the whole cell's, and is positive where its positive end is on top.", "each": [{"state": "the surface before", "formula": "Ga₄₈B₃N₅₁H₁₅F₉", "forms_relaxed_by_dft": 2, "bonded_neighbours_Å": {"N119": "H125 1.02, Ga10 2.06, Ga7 2.06, Ga6 2.06", "H125": "N119 1.02"}, "bader_charges_e": {"N119": -1.41, "H125": 0.37}, "gap_eV": {"r²SCAN+rVV10": 2.74, "HSE06-D3(BJ)": 3.58}, "band_edges_from_the_vacuum_eV": {"r²SCAN+rVV10": {"highest_filled": -5.55, "lowest_empty": -2.81}, "HSE06-D3(BJ)": {"highest_filled": -6.02, "lowest_empty": -2.44}}, "dipole_e_Å": 1.57, "positions_Å": "Ga6 3.59 3.32 16.45; Ga7 1.08 4.77 16.45; Ga10 3.59 6.21 16.45; N119 2.75 4.77 17.66; H125 2.75 4.77 18.68"}, {"state": "the surface after", "formula": "Ga₄₈B₃N₅₁H₁₄F₉", "forms_relaxed_by_dft": 2, "bonded_neighbours_Å": {"N119": "Ga10 2.05, Ga7 2.05, Ga6 2.05"}, "bader_charges_e": {"N119": -1.1}, "moments_muB": {"cell": 1.0, "N119": 0.8}, "gap_eV": {"r²SCAN+rVV10": 2.02, "HSE06-D3(BJ)": 2.95}, "band_edges_from_the_vacuum_eV": {"r²SCAN+rVV10": {"highest_filled": -5.85, "lowest_empty": -3.83}, "HSE06-D3(BJ)": {"highest_filled": -6.3, "lowest_empty": -3.35}}, "dipole_e_Å": 1.39, "positions_Å": "Ga6 3.60 3.30 16.45; Ga7 1.06 4.77 16.45; Ga10 3.60 6.23 16.45; N119 2.75 4.77 17.61"}, {"state": "H in the gas", "formula": "H", "bonded_neighbours_Å": {"H1": "none"}, "bader_charges_e": {"H1": 0.0}, "moments_muB": {"molecule": 1.0, "H1": 1.0}}]}, "run_times": ["relaxations with the learned potential PET-MAD and D3(BJ), 2 runs (125 to 126 atoms): 39 to 47 s each on 8 vCPUs (AMD EPYC, Intel Xeon).", "r²SCAN+rVV10 relaxation in our DFT code, with the learned potential PET-MAD choosing the steps, 4 runs (125 to 126 atoms): 94 to 825 s each on 16 vCPUs (AMD EPYC, AMD EPYC 9755, Intel Xeon).", "r²SCAN+rVV10 single point in our DFT code, with a search for lower electronic states, 4 runs (125 to 126 atoms): 159 to 229 s each on 16 vCPUs (AMD EPYC, Intel Xeon).", "rev-vdW-DF2 single point in our DFT code, with a search for lower electronic states, 2 runs (125 to 126 atoms): 98 to 461 s each on 16 vCPUs (AMD EPYC, Intel Xeon).", "RPBE single point in our DFT code, with a search for lower electronic states, 2 runs (125 to 126 atoms): 136 to 162 s each on 16 vCPUs (AMD EPYC, Intel Xeon).", "HSE06-D3(BJ) single point in our DFT code, with a search for lower electronic states (126 atoms): 24 s on one H200.", "ωB97M-V single point in our DFT code, with a search for lower electronic states (126 atoms): 61 s on one H100.", "HSE06-D3(BJ) single point in our DFT code, with a search for lower electronic states (125 atoms): 1,136 s on 32 vCPUs (AMD EPYC 9755).", "ωB97M-V single point in our DFT code, with a search for lower electronic states (125 atoms): 3,544 s on 32 vCPUs (AMD EPYC 9755).", "r²SCAN+rVV10 relaxation of a molecule in our DFT code, with the learned potential PET-MAD choosing the steps (1 atoms): 53 s on 8 vCPUs (AMD EPYC).", "r²SCAN+rVV10 single point of a molecule in our DFT code, with a search for lower electronic states (1 atoms): 44 s on 8 vCPUs (AMD EPYC).", "rev-vdW-DF2 single point of a molecule in our DFT code, with a search for lower electronic states (1 atoms): 23 s on 8 vCPUs (AMD EPYC).", "RPBE single point of a molecule in our DFT code, with a search for lower electronic states (1 atoms): 16 s on 8 vCPUs (AMD EPYC).", "HSE06-D3(BJ) single point of a molecule in our DFT code, with a search for lower electronic states (1 atoms): 15 s on 8 vCPUs (AMD EPYC).", "ωB97M-V single point of a molecule in our DFT code, with a search for lower electronic states (1 atoms): 34 s on 8 vCPUs (AMD EPYC)."]}